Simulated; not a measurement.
{"formula": "Ba3Sc2O5S", "space_group": "P4/mmm", "property": "barrier to an ion's migration", "of": {"ion": "O", "charge": -2, "mechanism": "vacancy", "path": "the easiest"}, "method": {"name": "HSE06 in a supercell, on paths from nudged elastic bands in the learned potential PET-MAD", "program": "The DFT code, with UPET 0.3.1 and ASE 3.30 for the paths", "known_error": "In our tests on 21 barriers of charged defects in insulators, nearly all of them vacancies, HSE06 missed the measured one by 0.16 eV on average and was too low in 17, where r²SCAN missed by 0.13 eV."}, "notes": ["The barrier is the least energy, above the lowest form of one isolated vacancy, at which the hops that were found join into an endless path. The energy to make the vacancy, its binding to other defects, and zero-point motion are left out.", "The supercell has 88 atoms and repeats every 11.7 Å, with the crystal's lattice held. The vacancy is made by removing O²⁻, against a uniform background charge, so no polaron goes with it. The lattice is r²SCAN's, and HSE06's own could give another barrier. The potential has no notion of charge, so its own energies may be those of another charge.", "The potential's own figures come from structures that the learned potential PET-MAD relaxed and DFT didn't. The potential was trained on r²SCAN, and has no notion of charge.", "HSE06 samples the supercell's whole zone with one special k-point.", "An element's sites are numbered in the order in which the structure lists them.", "The search follows a limited number of forms and hops, and can miss a lower path.", "Fixed settings of the search for hops, unless a run says otherwise: BFGS relaxes the defect's forms to 0.015 eV/Å or for 150 steps, whichever comes first. Each hop is first relaxed halfway along, in up to 5 of the roomiest ways past the atoms in between. Only hops that may bear on a barrier, and a few more, get a band, by one of those ways. Another way gets one only if its middle lies below that band's top, so a lower way can be missed. A band starts with 5 to 9 images between its ends, and has springs of 1 eV/Å² and the improved tangent. FIRE moves it to 0.3 eV/Å or for 25 steps, and then, with its top image climbing and looser limits for the others, to 0.04 eV/Å or for 80 steps. A band that passes a resting place is split there. A top image that hasn't settled is then moved on its own, by BFGS. A hop is given up if its ends relax to other places, if over 0.12 eV/Å is left on its top image, or if an atom jumps over 2.2 Å between images. In a larger cell BFGS relaxes each form and saddle to 0.01 eV/Å or for 110 steps, with a saddle kept from moving along its unstable mode, or along its band if none is found. It counts as lost there if its fastest atom's distance to one of its 4 nearest neighbours changes by over 0.3 Å. Any band still running 120 minutes into the search is stopped, and so is any relaxation at 180 minutes.", "Fixed settings of the denser bands in PET-MAD: up to 12 hops that still have no saddle, and may decide the easiest path or the barrier that was asked for, get such bands from two starts, and keep the lower. Those have 7 to 35 images between their ends, whatever number the run has set, and springs of 5 eV/Å². FIRE moves them whole for up to 250 steps, and only then do their top images climb, by BFGS. They are given up 220 minutes into the search, and in this potential the search's other two limits on time are 180 minutes longer than usual.", "Fixed settings of DFT's correction of a hop: it takes up to 10 quasi-Newton steps, which start from the potential's force constants and move no atom over 0.2 Å. They end once the next is predicted to change the energy by under 0.02 eV, or 0.06 after the last that is allowed, and that change is added. A saddle whose first forces reach 0.15 eV/Å (rms) is also tested by a step off it, if any step is left. HSE06 takes its own such steps after the semilocal functional's, from that one's geometry and force constants wherever it has settled the cell.", "The remaining notes are on the crystal's structure and ground state.", "The gap in r²SCAN is typically 20 to 30% too narrow, by our tests."], "caution": "Some of these results are doubtful; see the notes after them.", "values": {"barrier_eV": 0.58, "path_crosses_the_crystal": "in the ab plane", "hops_calculated_in_DFT": [{"between": "O2 and O2", "length_Å": 2.93, "direction": "along ⟨110⟩", "saddle_above_the_lowest_form_eV": 0.58}], "energy_above_the_lowest_form_eV": {"O2": 0.0, "O1": 0.6}, "neighbours_of_the_moving_ion": {"at_the_limiting_saddle": "1 Sc at 1.91 Å and 2 Ba at 2.43 to 2.62 Å", "nearest_other_atom_there": "O at 2.92 Å", "nearest_Sc_there_had_they_not_moved": "1.61 Å", "nearest_Sc_when_it_is_on_its_lattice_site": "2 at 2.09 Å"}, "by_the_learned_potential_alone": {"barrier_without_size_correction_eV": 0.83, "energies_along_the_limiting_hop_without_size_correction_eV": [0.0, 0.22, 0.64, 0.83, 0.62, 0.19, 0.0], "limiting_hop_bows_by_Å": 0.1}}, "structure": {"cell": {"a": 4.145, "c": 11.433}, "sites": [["Ba", "1a", 0, 0, 0], ["Ba", "2g", 0, 0, 0.3479], ["Sc", "2h", 0.5, 0.5, 0.1733], ["O", "1c", 0.5, 0.5, 0], ["O", "4i", 0, 0.5, 0.1979], ["S", "1d", 0.5, 0.5, 0.5]], "relaxed_in": "r²SCAN", "starting_structure": "a calculated one, made by putting other elements into a structure from the Materials Project or the Crystallography Open Database and relaxing it with the learned potential PET-OMat"}, "ground_state": {"method": "r²SCAN", "program": "dft", "energy_above_hull_meV_per_atom": 0, "magnetic_order": "none"}, "notes_on_the_results": {"notes": ["As the potential relaxes it in this supercell, without DFT, the vacancy is lowest at O2. It is 0.34 eV higher at O1.", "The barrier isn't corrected for the strain between the defect and its periodic copies, which is often worth 0.1 eV. The potential's correction, from a cell of 176 atoms (14.1 Å), wasn't applied, since the potential misses HSE06's energy for a form or saddle here by over 0.2 eV. With the larger cell's energies, the potential's own barrier would go from 0.83 to 0.73 eV. No elastic band was run there, and its forms and saddles were only relaxed again, so one of them may have turned into another. By a sum over point charges, the charge's interaction with its copies makes the barrier too high by about 0.4 eV divided by the static permittivity, which wasn't calculated.", "For comparison, r²SCAN by the DFT code puts the limiting saddle 0.68 eV above the same form of the vacancy, in the same supercell, where HSE06 has 0.58.", "On the vacancy and the saddle as r²SCAN had relaxed them, HSE06 found forces of 0.07 and 0.07 eV/Å (rms), for which the change from relaxing, under 0.02 eV, was only estimated.", "Of 5 candidate hops, the potential has a finished band for each. With no correction for the cell's size, it has the limiting hop's top at 0.83 eV. The lowest hops that this calculation left to the potential are one from O2 to O1, of 3.07 Å in the ac plane, with its top at 1.57 eV; one from O1 to O1, of 4.15 Å along a, at 3.60 eV; one from O2 to O2, of 4.15 Å along a, at 3.94 eV.", "In the supercell the potential has 0.83 eV for the saddle that limits its own easiest path, and on the same structures, with no atom moved, a second potential, PET-OMat, has 0.86 eV."]}, "run_times": {"this_property": ["HSE06 single point, 4 runs: from 9 s (11 atoms, 16 k-points) to 97 s (87 atoms, 1 k-point, charged cell) on 16 vCPUs (AMD EPYC), summing to 4.0 min.", "r²SCAN single point, 14 runs: from 5 s (11 atoms, 16 k-points) to 53 s (87 atoms, 1 k-point, charged cell) on 4 vCPUs, summing to 8.0 min.", "The learned potential PET-MAD, relaxations and nudged elastic bands for a vacancy's hops, then single points of the smaller cell in PET-OMat (87 atoms, at least 5 paths, minima and saddles relaxed again with 175 atoms): 43 min on 16 vCPUs (AMD EPYC).", "The learned potential PET-MAD, finite-difference Hessian to precondition DFT's steps, 3 runs (87 atoms): 2.0 to 2.3 min each on 4 vCPUs (AMD EPYC), summing to 6.6 min.", "Together these used 13 vCPU-hours."]}}